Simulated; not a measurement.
{"formula": "V2Ru3Pt3", "space_group": "Pmmm", "property": "relaxed structure and formation energy", "method": {"name": "r²SCAN", "program": "dft", "known_error": "On alloys and other crystals with few anions or none in our tests, it missed measured formation enthalpies by 0.05 eV per atom and volumes by 1.5% on average. Its competing phases and elements may have used any of our builds. Put on one zero, their energies agreed within 0.13 meV per atom in nine of ten, but about one magnetic run in fifty ended in another state."}, "notes": ["A learned potential took the relaxation's first steps, and DFT finished it. No distortion of lower symmetry was looked for, except any that an order of spins or orbitals brings, so the crystal may be unstable against one.", "The values with spin–orbit coupling rest on a further run, with no atom moved. All the others leave it out.", "The hull is built from a list of measured and predicted phases of these elements, in the same method. Most of those were relaxed by a learned potential and then loosely by DFT, which in a few left the potential's cell as it was.", "In our tests the cohesive energies of 22 transition metals missed by 0.4 eV per atom on average, and a compound carries its elements' errors in proportion.", "The states at the Fermi level are averaged over about 0.1 eV.", "A label such as Ru1 counts that element's sites, in the structure's order.", "The formation energy is relative to bcc V, hcp Ru and fcc Pt.", "Our list of phases has no other structure of this formula, so none was compared."], "values": {"formation_energy_eV_per_atom": -0.394, "energy_above_hull_meV_per_atom": 7, "cohesive_energy_eV_per_atom": 6.05, "band_gap_eV": 0.0, "states_at_fermi_level_per_eV_per_atom": 0.48, "unenhanced_sommerfeld_coefficient_mJ_per_K2_per_mol_of_atoms": 1.14, "density_g_per_cm3": 14.76, "volume_Å3_per_atom": 13.92, "magnetic_order": "none", "formation_energy_with_spin_orbit_eV_per_atom": -0.394, "band_gap_with_spin_orbit_eV": 0.0, "states_at_fermi_level_with_spin_orbit_per_eV_per_atom": 0.48, "dimensions_of_bonding": 3, "is_polar": false, "nearest_neighbours_Å": {"V–Ru": 2.64, "Ru–Pt": 2.67, "Pt–Pt": 2.69}, "neighbours": {"V": "6 Ru (2 at 2.64, 2 at 2.66 and 2 at 2.72 Å) and 6 Pt (4 at 2.72 and 2 at 2.75 Å) [cuboctahedron]", "Ru1": "4 V at 2.64 Å, 4 Pt at 2.70 Å and 4 Ru at 2.72 Å [cuboctahedron]", "Ru2": "8 Pt (4 at 2.71 and 4 at 2.72 Å) and 4 V at 2.72 Å [cuboctahedron]", "Ru3": "4 V at 2.66 Å, 4 Pt at 2.67 Å and 4 Ru at 2.72 Å [cuboctahedron]", "Pt1": "4 Pt at 2.69 Å, 4 Ru at 2.72 Å and 4 V at 2.75 Å [cuboctahedron]", "Pt2": "6 Ru (2 at 2.67, 2 at 2.70 and 2 at 2.71 Å), 2 Pt at 2.69 Å and 4 V at 2.72 Å [cuboctahedron]"}, "shortest_distances_of_other_pairs_Å": {"V–V": 3.65}, "lowest_mixture_of_other_formulas": [{"formula": "VPt2", "space_group": "Immm", "share_of_atoms": 0.375, "formation_energy_eV_per_atom": -0.615, "structure_is_from": "the Materials Project"}, {"formula": "Ru", "share_of_atoms": 0.375}, {"formula": "VPt", "space_group": "Pmma", "share_of_atoms": 0.25, "formation_energy_eV_per_atom": -0.678, "structure_is_from": "the Materials Project"}], "energy_above_that_mixture_meV_per_atom": 7}, "structure": {"cell": {"a": 3.81, "b": 3.877, "c": 7.541}, "sites": [["V", "2q", 0, 0, 0.2417], ["Ru", "1b", 0.5, 0, 0], ["Ru", "1d", 0.5, 0, 0.5], ["Ru", "1e", 0, 0.5, 0], ["Pt", "1g", 0, 0.5, 0.5], ["Pt", "2t", 0.5, 0.5, 0.2488]], "relaxed_in": "r²SCAN", "before_relaxation": {"source": "a calculated one from the Alexandria database", "space_group": "Pmmm", "cell": {"a": 3.839, "b": 3.907, "c": 7.611}, "sites": [["V", "2q", 0, 0, 0.2418], ["Ru", "1b", 0.5, 0, 0], ["Ru", "1d", 0.5, 0, 0.5], ["Ru", "1e", 0, 0.5, 0], ["Pt", "1g", 0, 0.5, 0.5], ["Pt", "2t", 0.5, 0.5, 0.2487]]}}, "notes_on_the_results": {"notes": ["No lower state came from starting with parallel or opposed spins."]}, "run_times": {"relaxation_and_ground_state": ["The learned potential PET-OMat, first guess at the structure, which DFT may not use (8 atoms): 11 s on 4 vCPUs (AMD EPYC).", "r²SCAN single point, 8 runs (8 atoms): from 9 s (384 k-points, light settings) to 24 s (392 k-points, spin-polarised, light settings) on 4 vCPUs, summing to 2.4 min.", "r²SCAN single point, 4 runs (16 atoms, 192 k-points, spin-polarised, light settings): 12 to 17 s each on 16 vCPUs (AMD EPYC), summing to 56 s.", "r²SCAN relaxation, 2 runs (8 atoms): 8 s (392 k-points, 5 steps) and 10 s (800 k-points, 3 steps) on 16 vCPUs (AMD EPYC).", "r²SCAN single point with band energies (8 atoms, 392 k-points, bands at 304 k-points): 9 s on 16 vCPUs (AMD EPYC).", "r²SCAN single point with density of states (8 atoms, 160 k-points, 1,280-point k-mesh for the density of states): 24 s on 4 vCPUs (AMD EPYC).", "r²SCAN+SOC single point with density of states (8 atoms, 160 k-points, 1,280-point k-mesh for the density of states): 27 s on 16 vCPUs (AMD EPYC).", "Together these used 41 vCPU-minutes."]}}